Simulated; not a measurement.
{"material": "amorphous Sn₆₃Ga₂₇W₁₀ oxide", "nominal_atomic_percent": {"Ga": 9.11, "O": 66.27, "Sn": 21.25, "W": 3.37}, "how_its_cells_were_made": "The learned potential PET-MAD-S 1.6 cooled 6 melts of about 101 atoms (starting temperature 3400 to 3800 K) at 74 to 84 K/ps, with its pressure corrected to DFT's, to 45% of their starting temperature, and then to 300 K in a few ps. VASP, in r²SCAN+rVV10 without spin, then relaxed each glass's atoms and volume at 0 K. Springs kept the hot anions from pairing. So fast a quench leaves more disorder than a real glass has, and the composition may really crystallise or unmix.", "cell": "Number 3 of 6. One cell's values scatter about the glass's.", "atoms_in_the_cell": {"Ga": 10, "O": 66, "Sn": 21, "W": 3}, "structure": {"method": "A learned potential's quench, last relaxed in r²SCAN+rVV10 by our DFT code.", "cubic_cell_side_angstrom": 10.887, "positions_angstrom": {"Ga": [[8.81, 5.77, 10.47], [5.52, 0.86, 10.72], [3.66, 0.72, 2.08], [10.22, 3.24, 4.95], [5.23, 10.74, 4.84], [0.01, 8.67, 4.69], [8.44, 4.67, 2.73], [9.29, 6.9, 6.38], [2.3, 2.97, 7.78], [2.04, 8.58, 7.65]], "O": [[10.06, 1.21, 1.96], [2.49, 1.06, 8.14], [7.69, 7.36, 10.74], [2.31, 4.91, 7.42], [0.72, 7.29, 1.2], [9.56, 4.48, 9.27], [3.77, 0.36, 0.16], [2.26, 1.97, 2.32], [10.06, 4.6, 3.71], [3.68, 3.25, 0.55], [7.44, 9.3, 5.91], [5.38, 5.41, 1.6], [7.59, 3.21, 1.92], [0.93, 6.97, 3.81], [5.27, 8.36, 0.51], [6.19, 2.63, 10.57], [9.83, 9.48, 10.81], [9.2, 3.5, 6.44], [9.26, 5.66, 1.43], [3.28, 7.28, 6.61], [1.7, 9.46, 0.34], [8.91, 1.91, 4.43], [3.87, 0.83, 4.06], [8.9, 0.97, 7.3], [4.43, 3.52, 3.31], [0.71, 2.05, 4.58], [1.81, 7.04, 8.88], [5.36, 7.44, 8.74], [3.44, 7.3, 2.64], [2.22, 4.92, 1.85], [1.11, 8.21, 6.09], [0.22, 3.73, 1.27], [6.43, 3.55, 5.32], [7.36, 5.47, 3.93], [3.37, 9.33, 8.77], [7.07, 5.09, 10.11], [9.24, 7.79, 4.74], [0.47, 3.17, 7.94], [7.32, 2.88, 7.99], [5.46, 8.95, 4.33], [4.47, 5.27, 9.81], [9.6, 8.17, 7.67], [3.19, 2.47, 6.15], [0.84, 9.67, 8.72], [5.37, 5.08, 7.22], [10.32, 6.63, 9.77], [10.81, 5.79, 6.64], [1.71, 4.31, 9.98], [0.83, 9.79, 3.43], [10.22, 10.29, 5.51], [9.1, 9.81, 3.13], [2.36, 4.72, 4.52], [9.26, 1.65, 10.05], [7.59, 6.21, 6.47], [6.01, 1.1, 6.1], [7.08, 8.08, 2.69], [5.41, 1.33, 1.78], [4.23, 2.89, 8.45], [5.41, 0.35, 8.9], [1.42, 1.65, 10.65], [3.52, 9.77, 2.38], [7.38, 9.52, 8.6], [4.44, 10.17, 6.54], [7.22, 0.04, 0.44], [4.9, 6.06, 4.68], [6.94, 10.85, 3.83]], "Sn": [[5.33, 9.34, 8.17], [5.9, 3.88, 8.94], [0.33, 5.57, 2.25], [7.68, 2.14, 6.05], [1.71, 6.26, 5.68], [5.06, 8.48, 2.47], [3.82, 6.14, 8.14], [10.34, 0.52, 3.77], [8.95, 9.9, 7.12], [8.5, 1.63, 0.92], [9.4, 2.7, 8.41], [2.27, 10.82, 9.79], [5.79, 6.57, 10.7], [7.97, 9.28, 10.5], [5.49, 3.32, 1.52], [1.87, 8.62, 2.18], [0.4, 8.28, 10.2], [3.76, 5.38, 3.06], [2.75, 2.53, 4.23], [4.37, 1.22, 7.33], [0.5, 5.25, 8.62]], "W": [[6.35, 5.32, 5.46], [1.85, 3.21, 0.56], [7.68, 9.19, 4.03]]}}, "density": {"method": "The volume that VASP's r²SCAN+rVV10 gave after the learned potential's quench.", "known_error": "It was 4% from the measured density (root mean square) in 45 oxide glasses and dense films.", "g_per_cm3": 6.17}, "thermal_conductivity": {"method": "Calculated by the harmonic theory of Allen and Feldman, in r²SCAN+rVV10 without spin, by our plane-wave PAW DFT code. That relaxed the cell's atoms again at its volume, to 0.003 eV/Å, and found its force constants by perturbation theory, at 500 eV and Γ. They were interpolated to 4×4×4 wavevectors, with the long-ranged forces of the Born charges. A mode's diffusivity sums its couplings to the others by the heat flux, and we gave that sum's delta function a Gaussian's standard deviation of 1.1 meV, which is four spacings of the lower half of the modes. The modes have Bose–Einstein statistics, and the structure is frozen at every temperature. Anharmonicity, the long free paths of sound waves, any electrons' heat and a film's interfaces are left out.", "known_error": "It usually reads low, and it failed its check on films. For about 55 bulk oxide glasses at room temperature, it gave a median 0.8 of the measured value, and 0.65 to 1.1 for eight in ten. About a quarter of those were measured as diffusivities, which we multiplied by our own heat capacities. For 19 oxide and nitride films the median was 0.8 too, but that range was 0.5 to 1.6, and it predicted the changes between one laboratory's films no better than assuming none. In–Zn and In–Ga–Zn oxides read 0.45 to 0.75, and no oxide of Hf or Zr could be checked. Other temperatures are nearly unchecked, and the cold values can be much lower still, as Si₃N₄'s was at 100 K.", "at_300_k_w_per_m_k": 0.753, "along_x_y_and_z_at_300_k_w_per_m_k": [0.779, 0.771, 0.708], "by_temperature_w_per_m_k": {"100 K": 0.403, "150 K": 0.541, "200 K": 0.637, "250 K": 0.705, "300 K": 0.753, "400 K": 0.813, "500 K": 0.846, "600 K": 0.866}}, "dielectric_response": {"method": "Perturbation theory in r²SCAN+rVV10 by our DFT code, on a shifted 2×2×2 mesh, with the ions' part from the harmonic modes at Γ. One soft mode can dominate that part in a cell.", "known_error": "These weren't themselves checked against measurements. In 356 oxide cells both constants were a median 2% above those of a method in VASP, whose static constant erred by about 25% against measured oxides. That one was 1.6 to 1.8 times too high for five of nine films with much La or Zr, and only 0.4 to 0.6 of the four highest measured constants, those of Nb₂O₅, SrTa₂O₆, LaLuO₃ and a bismuth borate.", "electronic_dielectric_constant": 4.05, "static_dielectric_constant": 13.8, "mean_born_charges_e": {"Ga": 3.07, "O": -2.03, "Sn": 4.13, "W": 5.6}}, "run_times": ["r²SCAN+rVV10 relaxation, perturbation theory with a field and Allen–Feldman sums in our DFT code (100 atoms): 662 s on 16 vCPUs (AMD EPYC)."]}